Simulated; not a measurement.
{"formula": "Ca3Ir2Zn3", "space_group": "Cmcm", "property": "optical response and colour of a metal", "method": {"name": "r²SCAN", "program": "dft", "known_error": "In our tests on 21 metals, its reflectance near 633 nm missed the measured one by 4 percentage points in the median, but by 19 to 28 in copper, TiN and AuAl₂, and in an earlier test by 38 in VN."}, "notes": ["The spectrum is that of independent particles, without local fields or spin–orbit coupling. The free electrons' damping isn't calculated, but taken as 0.1 eV. The transitions between bands are smeared by 0.1 eV, and their lifetimes, which would smooth peaks and dips, are left out.", "A reflectance is a flat surface's at normal incidence, and the colour is that of its mirror reflection in daylight. They and ε are means over polarisations. The film is free-standing and has that mean ε, and the sunlight is AM1.5G. The sphere is far smaller than the wavelength, and a value for a range is a mean over photon energy.", "The lowest plasmon is taken as the first energy at which ε₁ rises through zero with an ε₂ under 2, or under 5 if that zero is sharp. The strongest peak of energy loss can lie far higher. Over 8 eV ε₁ often grazes zero, so the plasmon can be many eV wide, and another zero could have counted. Its energy hasn't been tested against measurement."], "structure": {"cell": {"a": 4.295, "b": 10.319, "c": 15.362}, "sites": [["Ca", "4c", 0, 0.1341, 0.25], ["Ca", "8f", 0, 0.4261, 0.1039], ["Ir", "8f", 0, 0.2805, 0.6072], ["Zn", "4c", 0, 0.8268, 0.25], ["Zn", "8f", 0, 0.1495, 0.0367]], "relaxed_in": "r²SCAN", "starting_structure": "a calculated one from the Open Quantum Materials Database"}, "values": {"unscreened_plasma_energy_of_free_electrons_eV": 3.0, "least_unscreened_plasma_energy_over_polarisations_eV": 2.48, "polarisation_of_plasmon_and_onset": "along c", "lowest_plasmon_eV": 10.99, "interband_onset_eV": null, "reflectance_percent": {"450 nm": 55, "550 nm": 55, "633 nm": 54, "650 nm": 54}, "permittivity_at_633_nm": {"ε1": -3.6, "ε2": 18}, "interband_ε2": {"0.5 eV": 46, "0.75 eV": 38, "1 eV": 30, "1.25 eV": 28, "1.5 eV": 25, "2 eV": 17, "3 eV": 9.5, "5 eV": 4.6}, "plasmonic_quality_−ε1/ε2_at_633_nm": 0.2, "colour_CIELAB": {"L*": 79, "a*": 0, "b*": 0, "C*": 1}, "sunlight_absorbed_by_an_opaque_piece_percent": 43, "daylight_through_a_10_nm_film_percent": 27, "width_of_hyperbolic_range_eV": 0.0, "absorption_of_a_small_sphere_in_water_um2_per_um3": {"400 to 700 nm": 18, "700 to 1350 nm": 5.6}, "mean_interband_ε2_from_800_to_2500_nm": 33}, "ground_state": {"method": "r²SCAN", "program": "dft", "energy_above_hull_meV_per_atom": 48, "magnetic_order": "none"}, "notes_on_the_results": {"notes": ["The free electrons' plasma energy is 3.00 eV (3.0 along a, 2.5 along b and 3.5 along c). The plasmon is given for light polarised along c, where the crystal conducts best. That polarisation's ε₁ first rises through zero at 6.83 eV, but with an ε₂ of 2.3 that is too damped to count as a plasmon. With such a loss a zero counts only if its width is under a fifth of its energy, and this one's width is 3.07 eV. The lowest zero that is sharp, or has little loss, is the plasmon at 10.99 eV. By axis, the lowest plasmons are: 7.67 eV (a zero at 0.65 eV is too damped) along a, none under 8 eV (a zero at 0.40 eV is too damped) along b and none under 8 eV (a zero at 6.83 eV is too damped) along c.", "For light polarised along c, the ε₂ of the transitions between bands is already over 1 at 0.3 eV, the lowest energy that is looked at, so no onset is given. A clear window, in which it stays under 1 just above the plasmon, is looked for only where the plasmon lies under 5 eV.", "At 633 nm, by axis, ε is −9.6 + 23i along a, 4.4 + 10i along b and −5.6 + 20i along c. Depending on the polarisation, it reflects 65% along a, 37% along b and 60% along c, a contrast of 27 points by the unrounded values.", "The absorption of a small sphere of it in water has no strong, clear peak between 0.5 and 5 eV, but rises to 104 μm² per μm³ by 5 eV. The sphere's plasmon needs ε₁ near −3.5 and a small ε₂.", "From 0.41 eV to 2.85 eV, ε₁ is negative for one polarisation and positive for another, and that is the widest of several such stretches. But to count as hyperbolic it has to be larger in size than ε₂ in both, and no such range is 0.05 eV wide. Within that stretch it comes nearest at 2.04 eV, where ε is −10 + 19i along a, 5.5 + 11i along b and −4.3 + 20i along c."]}, "run_times": {"this_property": ["r²SCAN single point with independent-particle optics (16 atoms, 240 k-points, 120-point k-mesh for the optics, 249 bands, k·p interpolation between the k-points): 63 s on 16 vCPUs (Intel Xeon)."]}}